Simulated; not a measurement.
{"formula": "LiCuMn2O6", "space_group": "Cm", "property": "magnetic ground state among collinear orders", "method": {"name": "r²SCAN+U (U = 3 eV on Cu and 1.7 eV on Mn)", "program": "dft", "known_error": "On oxides and halides with a U in our tests, it told rightly whether a magnet has a net moment or is an antiferromagnet in 158 of 184, missed measured ordered moments by 0.3 μB on average, and gave an order to 10 of 11 that really have none. Its competing phases and elements may have used any of our builds. Put on one zero, their energies agreed within 0.13 meV per atom in nine of ten, but about one magnetic run in fifty ended in another state."}, "notes": ["The moments are spins alone, and a site's is that within a sphere whose radius is about 0.4 of its atom's shortest bond.", "A label such as Mn1 counts that element's sites, in the structure's order.", "In our tests on oxides, the gap in r²SCAN with a U missed measured ones by 0.5 eV on average, and was about as often too wide as too narrow."], "caution": "Some of these results are doubtful; see the notes after them.", "structure": {"cell": {"a": 15.979, "b": 2.779, "c": 5.671, "beta": 106.85}, "sites": [["Li", "2a", 0, 0, 0], ["Cu", "2a", 0.2949, 0, 0.4508], ["Mn", "2a", 0.6192, 0, 0.4118], ["Mn", "2a", 0.9746, 0, 0.5123], ["O", "2a", 0.0979, 0, 0.6204], ["O", "2a", 0.1228, 0, 0.2028], ["O", "2a", 0.4654, 0, 0.7237], ["O", "2a", 0.4909, 0, 0.2929], ["O", "2a", 0.7408, 0, 0.563], ["O", "2a", 0.8516, 0, 0.348]], "relaxed_in": "r²SCAN+U (U = 3 eV on Cu and 1.7 eV on Mn)", "starting_structure": "a calculated one from the Alexandria database"}, "values": {"magnetic_order": "antiferromagnetic", "kind_of_order_is_decided_in_this_method": true, "net_moment_μB_per_formula_unit": 0.0, "site_moments_μB": {"Mn1": [2.48, -2.48], "Mn2": [2.54, -2.54], "O5": [0.08, -0.08], "O6": [0.08, -0.08]}, "list_of_orders": [{"order": "the ground state's order (spins opposed in all of the Mn1–Mn1 pairs at 2.79 Å, half of the Mn1–Mn2 pairs at 5.15 Å, none at 5.56 Å and all of the Mn1–Mn1 pairs at 5.67 Å)", "energy_meV_per_magnetic_atom": -11.7}, {"order": "spins opposed in all of the Mn1–Mn1 pairs at 2.79 Å, half of the Mn1–Mn2 pairs at 5.15 Å, none at 5.56 Å and none of the Mn1–Mn1 pairs at 5.67 Å", "energy_meV_per_magnetic_atom": -11.3}, {"order": "spins opposed in all of the Mn1–Mn1 pairs at 2.79 Å, half of the Mn1–Mn2 pairs at 5.15 Å, all at 5.56 Å and all of the Mn1–Mn1 pairs at 5.67 Å", "energy_meV_per_magnetic_atom": -8.2}, {"order": "parallel spins", "energy_meV_per_magnetic_atom": 0}]}, "ground_state": {"method": "r²SCAN+U", "program": "dft", "energy_above_hull_meV_per_atom": 108}, "notes_on_the_results": {"notes": ["By their coarse meshes of k-points, the list's energies can be several meV off.", "Spins are opposed in all of the Mn1–Mn1 pairs at 2.78 Å and in all of the Mn2–Mn2 pairs at 2.78 Å. The spins form (111) layers 1.1 to 1.3 Å apart, two up and two down.", "This is the lowest state found from 13 collinear starts. The list's distances and energies, per Mn, are from rougher runs with fewer k-points, on the structure relaxed from parallel spins. With the two compared states relaxed and with the full k-points, this state lies 14.2 meV per Mn below parallel spins. The list leaves out further states, from −7.8 up.", "The electrons with a U may settle in several states, and this is the lowest that a search found in this cell."]}}